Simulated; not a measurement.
{"formula": "C6H16Cl2N4O10", "space_group": "P2_1/c", "property": "effective masses", "method": {"name": "r²SCAN+rVV10 without spin–orbit coupling or phonons, as the bare bands' conductivity masses, averaged over each edge's carriers at 300 K", "program": "The DFT code and BoltzTraP2 26.3.1"}, "notes": ["A carrier's mass is the harmonic mean over directions.", "The distance to the next band is the least at one k-point, among the states within 0.1 eV of the edge.", "A density-of-states mass gives the effective density of states at 300 K, and can lie under the conductivity mass where a band isn't parabolic.", "Values are capped at 50 mₑ. A heavier mass is only rough, and the interpolation's noise can make it far too light.", "The remaining notes are on the crystal's structure and ground state.", "In a crystal of molecules, the gap in r²SCAN+rVV10 was typically 35 to 45% narrower than by G₀W₀ in our tests."], "structure": {"cell": {"a": 8.295, "b": 7.508, "c": 13.518, "beta": 127.6}, "sites": [["C", "4e", 0.0788, 0.0754, 0.0269], ["C", "4e", 0.1676, 0.1354, 0.629], ["C", "4e", 0.356, 0.1507, 0.764], ["H", "4e", 0.0798, 0.6914, 0.4229], ["H", "4e", 0.0722, 0.0264, 0.6188], ["H", "4e", 0.2194, 0.1066, 0.5735], ["H", "4e", 0.2236, 0.0754, 0.8504], ["H", "4e", 0.2192, 0.2061, 0.3284], ["H", "4e", 0.4338, 0.1943, 0.9407], ["H", "4e", 0.4507, 0.2378, 0.2766], ["H", "4e", 0.4463, 0.0294, 0.7938], ["O", "4e", 0.1186, 0.5339, 0.8007], ["O", "4e", 0.2136, 0.7305, 0.7069], ["O", "4e", 0.2188, 0.0741, 0.0187], ["O", "4e", 0.3106, 0.7075, 0.4079], ["O", "4e", 0.4624, 0.5506, 0.8786], ["N", "4e", 0.0461, 0.2035, 0.0813], ["N", "4e", 0.3033, 0.1796, 0.8504], ["Cl", "4e", 0.278, 0.651, 0.8226]], "relaxed_in": "r²SCAN+rVV10", "starting_structure": "a measured one from the Crystallography Open Database"}, "values": {"electron_mass_mₑ": 5.0, "electron_masses_by_direction_mₑ": {"at 17° from the normal to the bc plane": 3.3, "along b": 3.7, "at 17° from c": 34}, "electron_density_of_states_mass_mₑ": 4.9, "effective_density_of_conduction_states_at_300_K_per_cm3": 2.7e+20, "conduction_bottom_at": "Γ", "distance_to_the_next_conduction_band_eV": 0.0, "hole_mass_mₑ": "over 50", "hole_masses_by_direction_mₑ": {"at 13° from a": "over 50", "at 13° from the normal to the ab plane": "over 50", "along b": "over 50"}, "hole_density_of_states_mass_mₑ": 31, "effective_density_of_valence_states_at_300_K_per_cm3": 4.3e+21, "valence_top_at": "Γ", "distance_to_the_next_valence_band_eV": 0.0}, "ground_state": {"method": "r²SCAN+rVV10", "program": "dft", "energy_above_hull_meV_per_atom": 547, "magnetic_order": "none"}, "notes_on_the_results": {"notes": ["Holes, whose edge lies at Γ: 200 mₑ at 13° from a, 500 at 13° from the normal to the ab plane and 590 along b, with a harmonic mean of 350. Their density-of-states mass, with all bands and valleys, is 30.7 mₑ. At the edge's own wavevector, the next band lies 0.02 eV lower. Among the states within 0.1 eV of the edge, that vertical distance falls to zero.", "The remaining notes are on the crystal's structure and ground state.", "Its volume ends 6% smaller than in the measured structure from which it began. The calculation leaves out thermal and zero-point expansion."], "on_the_method": {"known_error": "We have no test on crystals of molecules or on bands as narrow as its electrons' and holes', whose masses depend strongly on the functional, and whose real carriers often hop as small polarons."}}, "run_times": {"this_property": ["r²SCAN+rVV10 single point with band energies, 6 runs (76 atoms, 18 k-points): from 17 s (bands at 1 k-point) to 2.1 min (bands at 152 k-points) on 16 vCPUs, summing to 6.9 min.", "BoltzTraP2, band interpolation and Boltzmann transport (76 atoms, 6 bands, 213 irreducible k-points): 2 s on 4 vCPUs (AMD EPYC).", "Together these used 1.8 vCPU-hours."]}}